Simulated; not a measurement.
{"formula": "AgPbFeF6", "space_group": "P4_2nm", "property": "magnetic ground state among collinear orders", "method": {"name": "r²SCAN+U (U = 2.5 eV on Fe)", "program": "dft", "known_error": "On oxides and halides with a U in our tests, it told rightly whether a magnet has a net moment or is an antiferromagnet in 158 of 184, missed measured ordered moments by 0.3 μB on average, and gave an order to 10 of 11 that really have none. Its competing phases and elements may have used any of our builds. Put on one zero, their energies agreed within 0.13 meV per atom in nine of ten, but about one magnetic run in fifty ended in another state."}, "notes": ["The moments are spins alone, and a site's is that within a sphere whose radius is about 0.4 of its atom's shortest bond.", "A label such as F1 counts that element's sites, in the structure's order.", "The values with spin–orbit coupling rest on a further run, with no atom moved and the spins started along c. All the others leave it out.", "In our tests on five chlorides and bromides, the gap in r²SCAN with a U was up to 1.5 eV too narrow. We have tested no fluoride, whose gap may be several eV too narrow."], "caution": "Some of these results are doubtful; see the notes after them.", "values": {"magnetic_order": "antiferromagnetic", "kind_of_order_is_decided_in_this_method": true, "net_moment_μB_per_formula_unit": 0.0, "site_moments_μB": {"Fe": [4.08, -4.08], "F1": [0.09, -0.09], "F2": [0.08, -0.08], "F3": [0.08, -0.08]}, "with_spin_orbit": {"sizes_of_spin_moments_μB": {"Fe": 4.08}}, "without_it_on_the_same_k_points": {"sizes_of_spin_moments_μB": {"Fe": 4.08}}, "list_of_orders": [{"order": "the ground state's order (spins opposed in all of the Fe–Fe pairs at 5.24 Å and half at 6.44 Å)", "energy_meV_per_magnetic_atom": -2.7}, {"order": "spins opposed in half of the Fe–Fe pairs at 5.24 Å and half at 6.44 Å", "energy_meV_per_magnetic_atom": -2.2}, {"order": "spins opposed in none of the Fe–Fe pairs at 5.24 Å and all at 6.44 Å", "energy_meV_per_magnetic_atom": -1.3}, {"order": "spins opposed in none of the Fe–Fe pairs at 5.24 Å and half at 6.44 Å", "energy_meV_per_magnetic_atom": -0.7}, {"order": "parallel spins", "energy_meV_per_magnetic_atom": 0}]}, "structure": {"cell": {"a": 5.239, "c": 10.546}, "sites": [["Ag", "2a", 0, 0, 0], ["Pb", "2a", 0, 0, 0.3249], ["Fe", "2a", 0, 0, 0.6629], ["F", "4c", 0.1797, 0.1797, 0.5287], ["F", "4c", 0.1769, 0.1769, 0.8003], ["F", "4c", 0.2371, 0.2371, 0.1659]], "relaxed_in": "r²SCAN+U (U = 2.5 eV on Fe)", "starting_structure": "a calculated one from the Alexandria database"}, "ground_state": {"method": "r²SCAN+U", "program": "dft", "energy_above_hull_meV_per_atom": 42}, "notes_on_the_results": {"notes": ["By their coarse meshes of k-points, the list's energies can be several meV off.", "Spins are opposed in all of the Fe–Fe pairs at 5.24 Å and in half at 6.44 Å. The spins form (111) layers 1.7 Å apart, two up and two down.", "This is the lowest state found from eight collinear starts. The list's distances and energies, per Fe, are from rougher runs with fewer k-points, on the structure relaxed from parallel spins. With the full k-points, and relaxed only where that promised a gain, this state lies 2.7 meV per Fe below parallel spins. Relaxing this order promised next to no gain, so its structure is the one to which the parallel start relaxed. The list leaves out the state without moments, which lies at +3330."]}}